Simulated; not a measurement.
{"formula": "Rh2ZnSn", "space_group": "P4/mmm", "property": "Bader charges", "method": {"name": "r²SCAN, with Bader's analysis of the density", "program": "our DFT code", "known_error": "In our tests on over 100 crystals, our DFT code's and VASP's mean charges of an element differed by 0.01 e in the median, and by about 0.3 e at most, in perchlorates, where our DFT code's match a calculation with all the electrons."}, "notes": ["A Bader charge is not an oxidation state: in a salt it's usually smaller, and in an alloy it also counts how the atoms share the space.", "Our own script averages the atoms' charges, and gives any maximum of the density on a bond between two like atoms of a non-metal or metalloid to those atoms.", "Electrons between the atoms, as in an electride, count as an atom's unless the density has a maximum there.", "The values leave out spin–orbit coupling."], "caution": "The crystal's structure or ground state is in some doubt; see the notes after the results.", "values": {"mean_charges_e": {"Rh": -0.64, "Zn": 0.51, "Sn": 0.76}, "mean_basin_volumes_Å3": {"Rh": 17.0, "Zn": 11.1, "Sn": 14.8}}, "structure": {"cell": {"a": 4.268, "c": 3.294}, "sites": [["Rh", "2e", 0, 0.5, 0.5], ["Zn", "1a", 0, 0, 0], ["Sn", "1c", 0.5, 0.5, 0]], "relaxed_in": "r²SCAN", "starting_structure": "a calculated one from the Open Quantum Materials Database"}, "ground_state": {"method": "r²SCAN", "program": "our DFT code", "energy_above_hull_meV_per_atom": 45, "magnetic_order": "none"}, "notes_on_the_results": {"notes": ["The remaining notes are on the crystal's structure and ground state.", "Another structure of this formula, one from the Materials Project in space group Fm-3m, lies 35 meV per atom below the crystal."]}, "run_times": {"this_property": ["Our DFT code, r²SCAN single point with Bader charges (4 atoms, 3,388 k-points): 14 s on 4 vCPUs (AMD EPYC)."]}}